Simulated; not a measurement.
{"material": "amorphous SiO₂/largely crystalline HfO₂ with an oxide layer of 50% Li and 50% Ta", "family": "dipole layers between amorphous silica and largely crystalline hafnia", "design": {"dopant": "Li", "codopant": "Ta", "share": 50}, "added_cations_1e14_per_cm2": {"Li": 3.63, "Ta": 3.63}, "method": "Learned potentials made this structure. NEP89 quenched the two films, and PET-MAD relaxed them, and then, with every mass set to 25 u, melted the middle of the stack at 5000 K, held it at 3200 K for 4.5 ps, cooled it to 1400 K in 9 ps and then to 100 K, and relaxed it. r²SCAN at 500 eV (PAW, Γ point, dipole correction) then relaxed it for up to 12 steps, towards 0.12 eV/Å. Atoms tagged 0 stayed where the potentials put them, and those tagged 2 moved as one body. The undoped stacks' and crystalline oxides' values were calculated beforehand in the DFT code, with the same PAW files. A threshold shift is the vacuum step of a blank, which is the same stack with a layer of HfO₂, less this stack's.", "check_against_measurements": "This method missed its check: for six elements, differences between mean shifts were 0.32 V off, where 0.25 was allowed and predicting no change gives 0.44. That supports a large change's direction, and not its size. The other quantities are unchecked. No measured shift was compared for Li.", "limits": "There is no silicon channel, gate metal or fixed charge, and the layer was put at the interface by hand. The potentials have no explicit long-range electrostatics. PET-MAD's energies favour large dipoles more than r²SCAN's do, so it probably exaggerates differences between layers. The slab's free faces can set its gap. The melt's height is fixed by an assumed volume for each oxide, which the added thickness mostly repeats.", "note": "This is one small glass. Its step scatters from glass to glass by 0.6 to 1.2 V, depending on the layer, so only the mean of many is a prediction. A state's shares are as the DFT code divides it among the atoms, and another division would give other shares.", "zero_of_the_shifts": "The blank only adds HfO₂ to HfO₂, which should shift nothing, yet its vacuum step lies 0.26 ± 0.05 V from that of the stack with no layer, for an unknown cause. So the zero of these shifts is unsure by about that much, and those from the blank were mostly more negative than the measured ones.", "threshold_shift_of_all_cells_V": {"mean": -0.584, "standard_error": 0.069, "cells": 128, "mean_from_the_stack_with_no_layer": -0.319}, "r2SCAN": {"vacuum_step_hafnia_less_silica_eV": -1.238, "slab_gap_eV": 3.408, "highest_filled_state_shares": {"Si": 0.04, "O": 0.93, "Hf": 0.0, "Ta": 0.0, "Li": 0.02}, "lowest_empty_state_shares": {"Si": 0.0, "O": 0.34, "Hf": 0.15, "Ta": 0.51, "Li": 0.0}, "threshold_shift_V": -0.737, "largest_force_left_eV_per_angstrom": 0.118, "dopants": {"Li": {"effective_coordination_number": 3.09, "oxygen_bond_angstrom": 1.9, "share_of_its_oxygens_on_Si": 0.38, "share_of_its_oxygens_on_Hf": 0.62}, "Ta": {"effective_coordination_number": 4.96, "oxygen_bond_angstrom": 1.939, "share_of_its_oxygens_on_Si": 0.37, "share_of_its_oxygens_on_Hf": 0.58}}, "Si_O_Si_bridges": 43, "oxygens_on_one_Si": 10, "O_O_bonds": 0}, "structure_from_the_learned_potentials": {"cell_angstrom": [10.5, 10.5, 29.0], "elements": "Si Si O O O Si O Si Si O O Si O O Si O O O O O O Si O O Si Si Si Si O O O Si O O O O Si O Si O O O O O Si O O O Si O O Si O Si O O Si O O O Si O Si O O O O O Si O Si O O O O Hf O Hf O Hf O O Hf O Hf Hf O O Hf O O O Hf O Hf O Hf O O O Hf O Hf O Hf Hf O Hf O O O O O O O O O O O O Hf O O O O Hf Hf O O Hf O O O Hf Hf Hf O Hf O O Hf O O O Ta Ta O O Li O O O Ta O O O Li Li O O O Ta Li O", "tags": "01101100010001111011011010111101100111011111110010010011101000001100010021211111222212222112121221111122111221211121212122121212122221222111221111111111111111111111", "positions_angstrom": [[5.265, 9.789, 6.424], [7.552, 5.748, 9.47], [2.861, 6.654, 12.566], [4.364, 3.748, 6.829], [8.623, 5.276, 10.602], [0.949, 3.908, 14.901], [2.082, 4.79, 7.479], [4.171, 7.804, 8.437], [0.012, 1.104, 7.151], [4.417, 8.104, 10.024], [4.382, 6.175, 8.157], [0.307, 8.926, 6.159], [2.952, 1.602, 7.634], [1.546, 0.987, 12.335], [8.53, 9.309, 11.234], [0.662, 2.319, 14.529], [6.909, 9.095, 11.099], [5.263, 8.869, 7.801], [9.872, 3.03, 11.193], [3.89, 10.287, 12.202], [6.665, 4.502, 8.949], [4.081, 7.283, 13.466], [1.788, 2.936, 9.367], [0.81, 10.486, 6.262], [1.338, 0.924, 13.929], [8.231, 9.89, 6.396], [1.372, 6.05, 12.719], [5.767, 7.902, 10.962], [2.226, 3.94, 15.985], [0.422, 10.038, 14.267], [0.596, 0.721, 8.649], [6.199, 2.831, 12.613], [7.296, 3.984, 17.985], [3.448, 6.298, 5.788], [4.139, 8.991, 5.498], [2.137, 6.908, 16.498], [2.418, 10.347, 11.482], [7.761, 2.28, 9.815], [2.056, 1.378, 8.967], [1.488, 4.694, 13.586], [9.272, 8.377, 10.022], [9.098, 8.812, 12.679], [6.554, 6.729, 10.216], [6.37, 4.225, 13.459], [10.062, 4.531, 10.56], [1.592, 9.027, 11.363], [1.498, 8.148, 5.368], [10.365, 4.466, 8.956], [8.63, 1.941, 11.149], [6.758, 9.815, 5.737], [2.825, 8.132, 7.579], [6.372, 3.104, 9.692], [8.307, 6.558, 8.248], [2.994, 7.885, 5.971], [5.328, 7.417, 12.434], [2.822, 0.53, 10.05], [10.2, 8.575, 13.863], [8.932, 0.849, 6.788], [0.51, 7.246, 13.385], [9.318, 9.075, 5.47], [3.603, 5.219, 7.049], [0.397, 2.699, 7.04], [4.455, 2.186, 7.435], [5.073, 0.924, 6.598], [5.719, 3.321, 11.149], [0.638, 5.567, 11.302], [5.297, 2.321, 8.834], [10.45, 8.149, 7.578], [1.056, 3.74, 8.149], [5.17, 1.87, 13.355], [9.045, 8.014, 8.407], [8.076, 9.159, 7.829], [2.022, 5.621, 23.572], [5.431, 9.683, 19.948], [9.017, 5.621, 23.569], [9.475, 6.414, 16.48], [8.078, 6.728, 18.055], [3.925, 5.837, 19.535], [9.661, 8.11, 15.357], [7.175, 0.505, 19.524], [9.01, 2.811, 23.628], [2.016, 0.37, 23.578], [0.268, 1.662, 23.206], [0.272, 0.409, 21.623], [8.709, 2.301, 17.246], [9.024, 9.5, 22.109], [9.022, 0.372, 23.58], [0.267, 3.135, 21.82], [3.769, 6.91, 23.204], [7.705, 5.999, 15.548], [3.545, 4.482, 18.046], [5.519, 8.06, 23.631], [7.31, 5.49, 19.376], [5.515, 0.37, 23.565], [1.832, 8.44, 18.128], [7.277, 0.403, 21.622], [2.02, 4.248, 22.101], [2.241, 6.974, 19.483], [5.704, 6.924, 19.656], [0.485, 9.855, 17.789], [5.374, 3.05, 18.197], [9.088, 4.863, 20.031], [9.014, 4.246, 22.102], [7.255, 5.657, 21.622], [0.404, 5.786, 19.516], [3.64, 0.512, 19.449], [10.24, 4.824, 15.461], [5.512, 4.25, 22.105], [2.022, 2.813, 23.629], [6.724, 1.524, 17.574], [2.019, 8.063, 23.63], [1.942, 9.67, 19.915], [3.584, 1.949, 17.865], [5.398, 1.682, 19.707], [7.274, 8.381, 21.819], [8.82, 1.681, 19.236], [5.514, 5.618, 23.583], [9.053, 9.763, 20.017], [3.757, 0.401, 21.617], [1.865, 1.703, 19.674], [5.52, 9.492, 22.101], [5.512, 2.811, 23.629], [5.169, 4.056, 16.216], [3.77, 8.377, 21.812], [8.0, 3.128, 15.503], [3.764, 1.661, 23.198], [1.813, 3.183, 18.252], [3.766, 3.125, 21.804], [5.47, 4.371, 19.856], [7.268, 6.91, 23.206], [0.272, 8.381, 21.809], [0.274, 5.658, 21.617], [7.262, 3.131, 21.81], [0.146, 0.554, 19.385], [0.272, 6.914, 23.2], [2.021, 9.499, 22.103], [3.773, 5.654, 21.62], [5.526, 8.4, 18.229], [2.79, 0.775, 14.636], [4.471, 6.669, 17.562], [7.265, 1.664, 23.2], [9.024, 8.06, 23.632], [1.99, 4.443, 19.987], [5.009, 0.663, 15.862], [4.607, 0.048, 13.954], [6.722, 10.358, 16.088], [4.288, 6.14, 14.664], [3.711, 9.395, 18.038], [3.582, 1.899, 15.94], [6.071, 8.613, 16.299], [6.495, 10.124, 14.186], [0.226, 2.007, 17.638], [3.458, 5.641, 16.302], [8.583, 0.558, 16.203], [8.991, 0.359, 11.059], [0.014, 7.305, 18.17], [0.615, 7.863, 10.562], [10.126, 10.029, 16.127], [7.237, 9.589, 18.112], [0.358, 4.635, 17.97], [7.683, 2.167, 12.446], [6.779, 4.44, 15.264], [8.862, 8.498, 18.61], [3.95, 8.694, 14.228]]}, "structure_after_r2SCAN": {"cell_angstrom": [10.5, 10.5, 29.0], "elements": "Si Si O O O Si O Si Si O O Si O O Si O O O O O O Si O O Si Si Si Si O O O Si O O O O Si O Si O O O O O Si O O O Si O O Si O Si O O Si O O O Si O Si O O O O O Si O Si O O O O Hf O Hf O Hf O O Hf O Hf Hf O O Hf O O O Hf O Hf O Hf O O O Hf O Hf O Hf Hf O Hf O O O O O O O O O O O O Hf O O O O Hf Hf O O Hf O O O Hf Hf Hf O Hf O O Hf O O O Ta Ta O O Li O O O Ta O O O Li Li O O O Ta Li O", "tags": "01101100010001111011011010111101100111011111110010010011101000001100010021211111222212222112121221111122111221211121212122121212122221222111221111111111111111111111", "positions_angstrom": [[5.265, 9.789, 6.424], [7.559, 5.74, 9.466], [2.845, 6.436, 12.482], [4.364, 3.748, 6.829], [8.604, 5.208, 10.599], [0.805, 3.593, 14.726], [2.082, 4.79, 7.479], [4.171, 7.804, 8.437], [0.012, 1.104, 7.151], [4.423, 8.072, 10.024], [4.382, 6.175, 8.157], [0.307, 8.926, 6.159], [2.952, 1.602, 7.634], [1.384, 0.616, 12.193], [8.488, 9.205, 11.251], [0.498, 2.032, 14.302], [6.863, 9.036, 11.149], [5.263, 8.869, 7.801], [9.84, 2.923, 11.163], [3.804, 10.037, 12.09], [6.665, 4.502, 8.949], [4.012, 7.076, 13.437], [1.789, 2.934, 9.371], [0.81, 10.486, 6.262], [1.205, 0.625, 13.786], [8.231, 9.89, 6.396], [1.368, 5.837, 12.677], [5.736, 7.832, 10.99], [2.005, 3.548, 15.89], [0.335, 9.756, 14.236], [0.596, 0.721, 8.649], [6.139, 2.689, 12.605], [6.988, 3.647, 17.778], [3.448, 6.298, 5.788], [4.139, 8.991, 5.498], [1.804, 6.459, 16.387], [2.364, 10.1, 11.306], [7.73, 2.225, 9.815], [2.056, 1.378, 8.967], [1.488, 4.464, 13.528], [9.234, 8.314, 10.025], [9.051, 8.599, 12.654], [6.566, 6.704, 10.227], [6.215, 3.998, 13.583], [10.018, 4.425, 10.543], [1.638, 8.754, 11.02], [1.498, 8.148, 5.368], [10.365, 4.466, 8.956], [8.586, 1.844, 11.146], [6.758, 9.815, 5.737], [2.825, 8.132, 7.579], [6.368, 3.102, 9.698], [8.307, 6.558, 8.248], [2.994, 7.885, 5.971], [5.285, 7.266, 12.437], [2.821, 0.48, 10.006], [10.12, 8.286, 13.848], [8.932, 0.849, 6.788], [0.508, 7.034, 13.335], [9.318, 9.075, 5.47], [3.603, 5.219, 7.049], [0.397, 2.699, 7.04], [4.455, 2.186, 7.435], [5.073, 0.924, 6.598], [5.719, 3.294, 11.162], [0.62, 5.417, 11.27], [5.297, 2.321, 8.834], [10.45, 8.149, 7.578], [1.056, 3.74, 8.149], [5.126, 1.612, 13.216], [9.045, 8.014, 8.407], [8.076, 9.159, 7.829], [1.729, 5.179, 23.471], [5.168, 9.262, 19.858], [8.724, 5.179, 23.468], [9.45, 5.998, 16.432], [7.958, 6.295, 18.065], [3.671, 5.459, 19.444], [9.578, 7.759, 15.308], [6.921, 0.082, 19.438], [8.718, 2.37, 23.527], [1.723, -0.072, 23.477], [-0.025, 1.22, 23.105], [-0.021, -0.033, 21.522], [8.459, 1.906, 17.163], [8.731, 9.058, 22.008], [8.729, -0.07, 23.479], [-0.025, 2.693, 21.719], [3.476, 6.469, 23.103], [7.613, 5.633, 15.625], [3.247, 4.141, 17.961], [5.226, 7.619, 23.53], [7.072, 5.079, 19.278], [5.222, -0.072, 23.464], [1.597, 8.052, 18.064], [6.984, -0.038, 21.521], [1.727, 3.806, 22.0], [1.974, 6.553, 19.406], [5.462, 6.502, 19.529], [0.299, 9.512, 17.703], [5.086, 2.646, 18.113], [8.819, 4.358, 19.929], [8.722, 3.804, 22.002], [6.962, 5.215, 21.521], [0.101, 5.402, 19.427], [3.358, 0.128, 19.362], [10.066, 4.482, 15.224], [5.219, 3.809, 22.004], [1.729, 2.371, 23.528], [6.488, 1.136, 17.532], [1.726, 7.621, 23.529], [1.67, 9.248, 19.839], [3.3, 1.6, 17.772], [5.111, 1.266, 19.612], [6.981, 7.939, 21.718], [8.555, 1.276, 19.167], [5.222, 5.177, 23.482], [8.777, 9.346, 19.915], [3.464, -0.04, 21.516], [1.596, 1.302, 19.562], [5.227, 9.05, 22.0], [5.219, 2.369, 23.528], [4.889, 3.709, 16.152], [3.477, 7.935, 21.71], [7.807, 2.717, 15.429], [3.471, 1.22, 23.097], [1.536, 2.814, 18.138], [3.473, 2.683, 21.703], [5.191, 3.948, 19.749], [6.976, 6.468, 23.105], [-0.021, 7.939, 21.708], [-0.019, 5.216, 21.516], [6.969, 2.689, 21.709], [-0.126, 0.154, 19.304], [-0.021, 6.473, 23.099], [1.728, 9.057, 22.002], [3.481, 5.212, 21.519], [5.246, 8.02, 18.136], [2.67, 0.572, 14.475], [4.135, 6.346, 17.486], [6.972, 1.222, 23.099], [8.731, 7.619, 23.531], [1.621, 4.01, 19.863], [4.832, 0.399, 15.775], [4.475, -0.168, 13.835], [6.489, 9.997, 16.035], [4.118, 5.919, 14.639], [3.451, 9.052, 17.954], [3.378, 1.642, 15.835], [5.75, 8.274, 16.21], [6.336, 9.818, 14.132], [-0.046, 1.664, 17.558], [3.214, 5.274, 16.192], [8.362, 0.153, 16.178], [8.944, 0.26, 11.094], [-0.206, 6.991, 18.142], [0.543, 7.556, 10.477], [9.947, 9.701, 16.06], [6.981, 9.175, 18.024], [0.047, 4.376, 17.77], [7.647, 2.085, 12.442], [6.63, 4.102, 15.398], [8.611, 8.082, 18.505], [3.788, 8.491, 14.163]]}, "run_times": ["melt and quench of 2 cells with the learned potential PET-MAD, 64 runs (164 atoms): 1,994 to 6,087 s each on 4 vCPUs (AMD EPYC, Intel Xeon).", "r²SCAN relaxation, 128 runs (164 atoms): 133 to 857 s each on 16 vCPUs (AMD EPYC, Intel Xeon).", "HSE06 single point, 4 runs (164 atoms): 592 to 781 s each on 16 vCPUs (AMD EPYC, Intel Xeon)."]}